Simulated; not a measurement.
{"formula": "SrMg6Zn3", "space_group": "P2_1/m", "property": "relaxed structure and formation energy", "method": {"name": "r²SCAN", "program": "dft", "known_error": "On alloys and other crystals with few anions or none in our tests, it missed measured formation enthalpies by 0.05 eV per atom and volumes by 1.5% on average. Its competing phases and elements may have used any of our builds. Put on one zero, their energies agreed within 0.13 meV per atom in nine of ten, but about one magnetic run in fifty ended in another state."}, "notes": ["A learned potential took the relaxation's first steps, and DFT finished it. No distortion of lower symmetry was looked for, except any that an order of spins or orbitals brings, so the crystal may be unstable against one.", "The hull is built from a list of measured and predicted phases of these elements, in the same method. Most of those were relaxed by a learned potential and then loosely by DFT, which in a few left the potential's cell as it was.", "The states at the Fermi level are averaged over about 0.1 eV.", "A label such as Mg1 counts that element's sites, in the structure's order.", "The formation energy is relative to fcc Sr (ferromagnetic in r²SCAN, unlike the real metal; the moments lower that metal by about 8 meV per Sr atom), hcp Mg and hcp Zn.", "Our list of phases has no other structure of this formula, so none was compared."], "values": {"formation_energy_eV_per_atom": -0.097, "energy_above_hull_meV_per_atom": 32, "cohesive_energy_eV_per_atom": 1.74, "band_gap_eV": 0.0, "states_at_fermi_level_per_eV_per_atom": 0.39, "unenhanced_sommerfeld_coefficient_mJ_per_K2_per_mol_of_atoms": 0.92, "density_g_per_cm3": 3.21, "volume_Å3_per_atom": 22.22, "magnetic_order": "none", "dimensions_of_bonding": 3, "is_polar": false, "nearest_neighbours_Å": {"Mg–Zn": 2.69, "Zn–Zn": 2.7, "Sr–Zn": 3.21}, "neighbours": {"Sr": "6 Zn at 3.21 to 3.63 Å and 10 Mg at 3.52 to 3.97 Å", "Mg1": "3 Zn (1 at 2.69 and 2 at 2.94 Å), 6 Mg (5 at 2.91 to 3.17 and 1 at 3.59 Å) and 3 Sr (2 at 3.69 and 1 at 3.85 Å)", "Mg2": "4 Zn (1 at 2.78, 2 at 3.01 and 1 at 3.05 Å), 7 Mg at 3.00 to 3.59 Å and 2 Sr at 3.97 Å", "Mg3": "3 Zn (2 at 2.73 and 1 at 3.17 Å), 9 Mg at 2.87 to 3.52 Å and 1 Sr at 3.52 Å", "Mg4": "3 Zn (1 at 2.74 and 2 at 2.98 Å), 7 Mg at 3.00 to 3.20 Å and 2 Sr at 3.62 Å", "Mg5": "2 Zn at 2.74 and 2.75 Å, 9 Mg at 3.02 to 3.52 Å and 1 Sr at 3.63 Å", "Mg6": "6 Zn (5 at 2.81 to 2.86 and 1 at 3.25 Å), 4 Mg (3 at 3.06 and 1 at 3.35 Å) and 1 Sr at 3.68 Å", "Zn1": "3 Zn (2 at 2.70 and 1 at 3.22 Å), 4 Mg (1 at 2.78, 1 at 2.83 and 2 at 2.86 Å) and 3 Sr (1 at 3.21 and 2 at 3.38 Å)", "Zn2": "9 Mg at 2.74 to 3.25 Å, 1 Zn at 3.22 Å and 1 Sr at 3.63 Å", "Zn3": "8 Mg at 2.69 to 3.17 Å and 2 Sr at 3.44 Å"}, "lowest_mixture_of_other_formulas": [{"formula": "SrMg9Zn2", "space_group": "I4_1/amd", "share_of_atoms": 0.745, "formation_energy_eV_per_atom": -0.096, "structure_is_from": "Alexandria"}, {"formula": "SrMgZn5", "space_group": "Pnma", "share_of_atoms": 0.241, "formation_energy_eV_per_atom": -0.232, "structure_is_by_analogy": true}, {"formula": "SrMg2Zn", "space_group": "Cmcm", "share_of_atoms": 0.014, "formation_energy_eV_per_atom": -0.156, "structure_is_from": "Alexandria"}], "energy_above_that_mixture_meV_per_atom": 32}, "structure": {"cell": {"a": 8.333, "b": 4.588, "c": 11.841, "beta": 101.03}, "sites": [["Sr", "2e", 0.0577, 0.25, 0.239], ["Mg", "2e", 0.1088, 0.25, 0.5687], ["Mg", "2e", 0.3325, 0.25, 0.8598], ["Mg", "2e", 0.3987, 0.25, 0.4657], ["Mg", "2e", 0.5996, 0.25, 0.7227], ["Mg", "2e", 0.6599, 0.25, 0.3205], ["Mg", "2e", 0.7294, 0.25, 0.9828], ["Zn", "2e", 0.0647, 0.25, 0.9689], ["Zn", "2e", 0.4291, 0.25, 0.1216], ["Zn", "2e", 0.7823, 0.25, 0.5529]], "relaxed_in": "r²SCAN", "before_relaxation": {"source": "a calculated one from the Alexandria database", "space_group": "P2_1/m", "cell": {"a": 8.456, "b": 4.6, "c": 11.871, "beta": 100.61}, "sites": [["Sr", "2e", 0.0575, 0.25, 0.2395], ["Mg", "2e", 0.1103, 0.25, 0.571], ["Mg", "2e", 0.3275, 0.25, 0.8558], ["Mg", "2e", 0.3971, 0.25, 0.4658], ["Mg", "2e", 0.6014, 0.25, 0.7243], ["Mg", "2e", 0.6595, 0.25, 0.3214], ["Mg", "2e", 0.7279, 0.25, 0.9831], ["Zn", "2e", 0.0621, 0.25, 0.9657], ["Zn", "2e", 0.4352, 0.25, 0.1189], ["Zn", "2e", 0.7856, 0.25, 0.5544]]}}, "notes_on_the_results": {"notes": ["No lower state came from starting with parallel spins."]}, "run_times": {"relaxation_and_ground_state": ["The learned potential PET-MAD, first guess at the structure, which DFT may not use (20 atoms): 12 s on 4 vCPUs (Intel Xeon).", "r²SCAN single point (20 atoms, 24 k-points, spin-polarised): 42 s on 4 vCPUs (AMD EPYC).", "r²SCAN single point, 4 runs (20 atoms): from 7 s (80 k-points, light settings) to 18 s (210 k-points) on 16 vCPUs (AMD EPYC), summing to 53 s.", "r²SCAN relaxation (20 atoms, 96 k-points, 5 steps): 26 s on 16 vCPUs (AMD EPYC).", "r²SCAN single point with band energies (20 atoms, 100 k-points, bands at 155 k-points): 23 s on 16 vCPUs (AMD EPYC).", "Together these used 31 vCPU-minutes."]}}